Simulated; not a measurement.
{"formula": "ThTcI", "space_group": "R-3m", "property": "magnetic ground state among collinear orders", "method": {"name": "r²SCAN+rVV10", "program": "dft", "known_error": "On oxides and halides that come out as metals without a U in our tests, it told rightly whether a magnet has a net moment or is an antiferromagnet in 25 of 44, and gave moments to 32 of 38 that have no magnetic order. Its competing phases and elements may have used any of our builds. Put on one zero, their energies agreed within 0.13 meV per atom in nine of ten, but about one magnetic run in fifty ended in another state."}, "notes": ["The values leave out spin–orbit coupling."], "structure": {"cell": {"a": 4.178, "c": 36.201}, "sites": [["Th", "6c", 0, 0, 0.0561], ["Tc", "6c", 0, 0, 0.3418], ["I", "6c", 0, 0, 0.2141]], "relaxed_in": "r²SCAN+rVV10", "starting_structure": "a calculated one from the Open Quantum Materials Database"}, "values": {"magnetic_order": "none", "kind_of_order_is_decided_in_this_method": true, "net_moment_μB_per_formula_unit": 0.0}, "ground_state": {"method": "r²SCAN+rVV10", "program": "dft", "energy_above_hull_meV_per_atom": 0}, "notes_on_the_results": {"notes": ["No lower state came from starting with parallel or opposed spins."]}}